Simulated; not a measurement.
{"material": "amorphous SiO₂/largely crystalline HfO₂ with an oxide layer of 50% Ce and 50% Yb, at 3.6×10¹⁴ cations/cm²", "family": "thinner and thicker dipole layers between amorphous silica and largely crystalline hafnia", "design": {"dopant": "Ce", "codopant": "Yb", "share": 50, "cations": 4}, "added_cations_1e14_per_cm2": {"Ce": 1.81, "Yb": 1.81}, "method": "Learned potentials made this structure. NEP89 quenched the two films, and PET-MAD relaxed them, and then, with every mass set to 25 u, melted the middle of the stack at 5000 K, held it at 3200 K for 4.5 ps, cooled it to 1400 K in 9 ps and then to 100 K, and relaxed it. r²SCAN in VASP at 420 eV (PAW, Γ point, dipole correction) then relaxed it for up to 12 steps, towards 0.12 eV/Å. Atoms tagged 0 stayed where the potentials put them, and those tagged 2 moved as one body. A threshold shift is the vacuum step of a blank, which is the same stack with a layer of HfO₂, less this stack's. The learned potential is poor for open 4f shells, so it melted Lu in place of Yb, and only the DFT relaxation tells the two apart. There Yb is trivalent, with its 4f electrons held in the core, so their levels are left out of the gap. Our DFT code has no PAW file of Eu, Gd or Yb with 4f in the core, so VASP calculated these cells. The undoped ones are our DFT code's. The blank's layer has as many cations as this one. What HSE06 adds to the blank is taken from a blank with eight. No cell was tested for whether bonds still join the silica to the hafnia.", "check_against_measurements": "At this dose the method failed its check. With La, Al and Y, mean shifts from the blank were 0.165 V off, where predicting no shift gives 0.166, though the three came out in the measured order. From the stack with no layer, which wasn't the check's zero, they were 0.05 V off. The measured values were interpolated or scaled from other doses, and the other elements and quantities are unchecked at this one. No measured shift was compared for Ce. No measured shift was compared for Yb.", "limits": "There is no silicon channel, gate metal or fixed charge, and the layer was put at the interface by hand. The potentials have no explicit long-range electrostatics. PET-MAD's energies favour large dipoles more than r²SCAN's do, so it probably exaggerates differences between layers. The slab's free faces can set its gap. The melt's height is fixed by an assumed volume for each oxide, which the added thickness mostly repeats.", "note": "This is one small glass. Its step scatters from glass to glass by 0.6 to 1.2 V, depending on the layer, so only the mean of many is a prediction. A state's shares are of its weight inside VASP's PAW spheres, and another division would give other shares.", "zero_of_the_shifts": "The blank only adds HfO₂ to HfO₂, which should shift nothing, yet its vacuum step lies 0.21 ± 0.05 V from that of the stack with no layer, for an unknown cause. So the zero of these shifts is unsure by about that much, and those from the blank were mostly more negative than the measured ones.", "threshold_shift_of_all_cells_V": {"mean": -0.228, "standard_error": 0.074, "cells": 122, "mean_from_the_stack_with_no_layer": -0.015}, "r2SCAN": {"vacuum_step_hafnia_less_silica_eV": -0.766, "slab_gap_eV": 1.342, "highest_filled_state_shares": {"O": 0.93, "Si": 0.0, "Hf": 0.07, "Ce": 0.0, "Yb": 0.0}, "lowest_empty_state_shares": {"O": 0.01, "Si": 0.0, "Hf": 0.0, "Ce": 0.99, "Yb": 0.0}, "threshold_shift_V": -0.849, "largest_force_left_eV_per_angstrom": 0.103, "dopants": {"Ce": {"effective_coordination_number": 5.38, "oxygen_bond_angstrom": 2.269, "share_of_its_oxygens_on_Si": 0.3, "share_of_its_oxygens_on_Hf": 0.6}, "Yb": {"effective_coordination_number": 4.8, "oxygen_bond_angstrom": 2.169, "share_of_its_oxygens_on_Si": 0.7, "share_of_its_oxygens_on_Hf": 0.6}}, "Si_O_Si_bridges": 42, "oxygens_on_one_Si": 12, "O_O_bonds": 0}, "structure_from_the_learned_potentials": {"cell_angstrom": [10.5, 10.5, 28.0], "elements": "O O Si O O O O Si O O O Si O O O Si O Si Si O O O O O O O Si O Si Si O O O Si O O Si O Si O Si O O O O Si O O Si O Si O O O O Si O O Si O O Si Si O O Si Si O Si Si O O O O Hf O O O O O O O O O Hf Hf O Hf Hf O O Hf O Hf O O O Hf O Hf Hf O O O O O O Hf Hf O O O Hf Hf O O Hf O Hf O O Hf O O O Hf O O O O Hf Hf O Hf O O O Hf O O O O Hf Hf O O Ce Yb O O Ce Yb O O O", "tags": "10001001100001100100101100100110101011111001100111110011100001001111001122121112221222121112211211212121222122111212121122221221111222112111212111111111111", "positions_angstrom": [[6.29, 9.137, 9.92], [10.329, 9.98, 5.509], [3.38, 1.358, 6.212], [6.757, 5.049, 8.406], [0.879, 9.124, 9.799], [6.169, 8.656, 5.708], [4.841, 9.188, 7.891], [0.882, 7.197, 12.769], [9.164, 4.76, 10.396], [3.032, 5.545, 5.283], [8.821, 7.913, 5.585], [7.364, 7.682, 6.252], [7.902, 3.769, 6.437], [8.056, 7.207, 10.28], [3.532, 9.18, 10.217], [0.332, 0.782, 6.327], [10.494, 8.426, 7.617], [3.997, 2.17, 9.226], [10.331, 9.633, 8.706], [9.469, 2.91, 8.433], [0.198, 2.523, 10.728], [4.723, 3.605, 9.033], [3.058, 5.134, 15.062], [4.895, 0.847, 9.809], [10.488, 4.592, 6.729], [1.016, 7.548, 5.318], [10.14, 3.666, 9.715], [3.54, 8.05, 5.946], [9.413, 3.357, 6.872], [3.055, 5.421, 13.43], [1.869, 2.381, 12.769], [0.295, 0.471, 7.93], [2.781, 2.4, 10.246], [10.304, 8.426, 5.987], [4.085, 6.656, 13.369], [1.853, 0.997, 5.891], [2.041, 9.333, 10.88], [6.078, 4.792, 11.115], [7.665, 9.935, 13.923], [8.062, 5.686, 12.487], [1.606, 1.914, 11.252], [9.912, 2.078, 6.005], [6.963, 6.157, 5.948], [6.964, 2.662, 9.989], [0.892, 4.584, 9.199], [3.625, 4.202, 6.05], [1.872, 6.428, 7.449], [1.861, 8.313, 12.099], [7.654, 8.446, 9.337], [1.637, 5.747, 12.771], [6.225, 4.03, 9.634], [1.744, 0.326, 11.385], [3.558, 1.579, 7.819], [3.666, 2.724, 5.36], [6.655, 7.176, 15.678], [4.849, 9.697, 9.43], [6.34, 9.989, 14.945], [4.324, 0.111, 5.745], [2.386, 6.914, 5.965], [5.187, 4.408, 6.417], [7.48, 7.823, 7.851], [8.9, 6.167, 11.167], [4.714, 9.126, 6.29], [2.556, 3.998, 7.273], [8.686, 0.697, 14.227], [3.346, 2.612, 13.39], [6.802, 4.588, 12.585], [8.516, 8.605, 14.31], [6.7, 4.818, 6.794], [1.29, 4.928, 7.685], [10.176, 6.956, 11.708], [8.812, 9.611, 9.284], [6.491, 5.866, 22.652], [1.241, 8.62, 20.892], [2.883, 3.757, 16.705], [1.233, 5.892, 20.7], [4.094, 7.814, 16.21], [8.193, 9.675, 17.033], [9.95, 2.042, 18.961], [4.745, 8.622, 20.88], [4.744, 0.647, 20.695], [6.491, 0.616, 22.648], [8.147, 4.258, 16.808], [2.989, 5.867, 22.646], [9.994, 9.74, 21.189], [8.239, 1.903, 22.285], [1.099, 4.811, 16.889], [8.24, 7.152, 22.282], [1.089, 0.776, 18.566], [2.95, 4.713, 18.777], [1.163, 7.631, 17.311], [4.741, 1.905, 22.278], [4.74, 3.37, 20.889], [4.959, 0.84, 18.663], [6.202, 4.665, 19.068], [9.991, 8.305, 22.716], [3.072, 7.309, 18.875], [8.386, 0.658, 18.472], [6.489, 8.307, 22.704], [4.765, 6.105, 18.663], [4.741, 7.157, 22.273], [7.248, 3.033, 12.854], [6.489, 3.057, 22.713], [6.725, 1.973, 18.516], [1.237, 3.368, 20.889], [9.988, 5.863, 22.652], [8.247, 8.617, 20.891], [8.294, 2.497, 14.912], [9.986, 4.487, 21.182], [9.988, 3.055, 22.709], [5.952, 7.552, 18.3], [10.188, 4.805, 19.031], [6.362, 3.594, 17.396], [2.987, 4.488, 21.182], [10.052, 9.984, 18.982], [2.994, 8.306, 22.703], [2.857, 8.747, 17.463], [9.994, 0.614, 22.661], [10.063, 3.494, 17.519], [1.436, 10.14, 16.857], [2.988, 3.056, 22.709], [2.994, 9.739, 21.178], [8.246, 0.641, 20.704], [4.742, 5.892, 20.696], [9.267, 7.02, 16.554], [1.239, 1.903, 22.281], [2.995, 0.615, 22.646], [6.397, 2.47, 15.583], [4.383, 2.386, 17.439], [6.512, 10.046, 18.986], [4.915, 6.318, 15.147], [6.491, 4.488, 21.183], [8.237, 3.364, 20.889], [1.238, 7.154, 22.28], [9.014, 1.808, 16.705], [4.544, 1.55, 13.065], [8.238, 5.891, 20.7], [1.316, 6.011, 18.534], [4.85, 4.986, 16.833], [2.994, 10.284, 19.0], [1.236, 0.645, 20.7], [1.477, 2.411, 17.414], [6.497, 9.74, 21.178], [6.382, 8.819, 16.861], [3.211, 2.498, 15.019], [7.129, 10.226, 12.433], [10.137, 8.832, 15.991], [6.346, 1.448, 11.654], [6.27, 5.098, 14.043], [4.712, 10.17, 17.016], [8.518, 6.026, 14.961], [4.903, 1.073, 15.306], [3.742, 4.076, 12.814], [0.423, 7.565, 14.26], [9.428, 4.091, 14.591]]}, "structure_after_r2SCAN": {"cell_angstrom": [10.5, 10.5, 28.0], "elements": "O O Si O O O O Si O O O Si O O O Si O Si Si O O O O O O O Si O Si Si O O O Si O O Si O Si O Si O O O O Si O O Si O Si O O O O Si O O Si O O Si Si O O Si Si O Si Si O O O O Hf O O O O O O O O O Hf Hf O Hf Hf O O Hf O Hf O O O Hf O Hf Hf O O O O O O Hf Hf O O O Hf Hf O O Hf O Hf O O Hf O O O Hf O O O O Hf Hf O Hf O O O Hf O O O O Hf Hf O O Ce Yb O O Ce Yb O O O", "tags": "10001001100001100100101100100110101011111001100111110011100001001111001122121112221222121112211211212121222122111212121122221221111222112111212111111111111", "positions_angstrom": [[6.287, 9.126, 9.928], [10.329, 9.98, 5.509], [3.38, 1.358, 6.212], [6.757, 5.049, 8.406], [0.88, 9.177, 9.819], [6.169, 8.656, 5.708], [4.841, 9.188, 7.891], [1.022, 7.183, 12.664], [9.174, 4.788, 10.349], [3.032, 5.545, 5.283], [8.821, 7.913, 5.585], [7.364, 7.682, 6.252], [7.902, 3.769, 6.437], [8.164, 7.275, 10.233], [3.522, 9.283, 10.214], [0.332, 0.782, 6.327], [10.494, 8.426, 7.617], [4.017, 2.165, 9.216], [10.331, 9.633, 8.706], [9.469, 2.91, 8.433], [0.212, 2.582, 10.78], [4.723, 3.605, 9.033], [3.458, 5.475, 14.771], [4.966, 0.874, 9.776], [10.488, 4.592, 6.729], [1.016, 7.548, 5.318], [10.15, 3.67, 9.71], [3.54, 8.05, 5.946], [9.413, 3.357, 6.872], [3.414, 5.644, 13.126], [2.065, 2.516, 12.733], [0.295, 0.471, 7.93], [2.782, 2.385, 10.203], [10.304, 8.426, 5.987], [4.424, 6.888, 12.976], [1.853, 0.997, 5.891], [2.041, 9.431, 10.892], [6.189, 4.842, 11.063], [8.204, 10.32, 13.613], [8.167, 5.849, 12.422], [1.64, 1.985, 11.27], [9.912, 2.078, 6.005], [6.963, 6.157, 5.948], [7.032, 2.708, 9.86], [0.91, 4.575, 9.197], [3.625, 4.202, 6.05], [1.872, 6.428, 7.449], [1.898, 8.439, 12.137], [7.664, 8.485, 9.315], [1.944, 5.859, 12.542], [6.232, 4.061, 9.606], [1.71, 0.399, 11.443], [3.558, 1.579, 7.819], [3.666, 2.724, 5.36], [6.993, 7.628, 15.2], [4.864, 9.722, 9.423], [6.841, 10.495, 14.585], [4.324, 0.111, 5.745], [2.386, 6.914, 5.965], [5.187, 4.408, 6.417], [7.48, 7.823, 7.851], [9.005, 6.221, 11.083], [4.714, 9.126, 6.29], [2.556, 3.998, 7.273], [9.227, 1.077, 13.888], [3.582, 2.823, 13.208], [6.944, 4.722, 12.526], [9.014, 9.013, 14.117], [6.7, 4.818, 6.794], [1.29, 4.928, 7.685], [10.342, 6.926, 11.585], [8.796, 9.662, 9.225], [6.992, 6.454, 22.334], [1.742, 9.208, 20.573], [3.345, 4.22, 16.452], [1.734, 6.48, 20.382], [4.372, 8.322, 15.738], [8.635, 10.226, 16.734], [10.428, 2.563, 18.668], [5.246, 9.21, 20.561], [5.245, 1.234, 20.376], [6.993, 1.204, 22.329], [8.624, 4.784, 16.575], [3.49, 6.455, 22.328], [10.495, 10.328, 20.871], [8.741, 2.491, 21.966], [1.57, 5.305, 16.618], [8.741, 7.74, 21.963], [1.57, 1.284, 18.269], [3.437, 5.244, 18.505], [1.612, 8.129, 17.028], [5.242, 2.492, 21.96], [5.241, 3.958, 20.571], [5.476, 1.325, 18.361], [6.684, 5.215, 18.746], [10.492, 8.892, 22.398], [3.55, 7.826, 18.527], [8.85, 1.207, 18.19], [6.99, 8.895, 22.385], [5.23, 6.614, 18.355], [5.242, 7.744, 21.955], [7.487, 3.186, 12.728], [6.99, 3.645, 22.395], [7.207, 2.51, 18.209], [1.738, 3.955, 20.57], [10.489, 6.45, 22.334], [8.748, 9.204, 20.573], [8.759, 2.827, 14.616], [10.488, 5.074, 20.863], [10.489, 3.643, 22.391], [6.329, 8.093, 17.847], [10.679, 5.332, 18.735], [6.82, 4.117, 17.094], [3.489, 5.076, 20.863], [10.527, 10.516, 18.654], [3.496, 8.894, 22.384], [3.346, 9.259, 17.142], [10.496, 1.202, 22.342], [10.539, 4.001, 17.251], [1.899, 10.622, 16.58], [3.49, 3.644, 22.39], [3.495, 10.327, 20.859], [8.748, 1.229, 20.385], [5.243, 6.48, 20.378], [9.512, 7.587, 16.444], [1.74, 2.491, 21.962], [3.497, 1.203, 22.327], [6.928, 2.847, 15.41], [4.866, 2.876, 17.158], [7.026, 10.599, 18.73], [5.225, 6.758, 14.807], [6.992, 5.076, 20.865], [8.739, 3.951, 20.571], [1.739, 7.742, 21.962], [9.516, 2.288, 16.419], [4.779, 1.752, 12.878], [8.74, 6.479, 20.381], [1.798, 6.514, 18.243], [5.267, 5.501, 16.548], [3.499, 10.817, 18.678], [1.738, 1.233, 20.381], [1.948, 2.915, 17.161], [6.999, 10.327, 20.86], [6.905, 9.264, 16.406], [3.607, 2.854, 14.839], [7.69, 10.441, 12.099], [10.543, 9.262, 15.875], [6.57, 1.555, 11.526], [6.386, 5.234, 13.952], [5.251, 10.607, 16.713], [8.963, 6.424, 14.772], [5.368, 1.542, 15.08], [3.974, 4.238, 12.534], [0.498, 7.395, 14.167], [9.802, 4.463, 14.302]]}, "run_times": ["melt and quench of 2 cells with the learned potential PET-MAD, 64 runs (155 atoms): 1,972 to 4,486 s each on 4 vCPUs (AMD EPYC, Intel Xeon).", "r²SCAN relaxation in VASP, 128 runs (155 atoms): 1,279 to 12,850 s each on 16 vCPUs (AMD EPYC, Intel Xeon).", "HSE06 single point in VASP, 4 runs (155 atoms): 1,274 to 2,523 s each on 16 vCPUs (AMD EPYC, Intel Xeon)."]}